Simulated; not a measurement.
{"formula": "Ba3SnO", "space_group": "Pm-3m", "property": "dilute substitutional solute", "of": {"solute": "Co"}, "method": {"name": "r²SCAN+rVV10 supercell, relaxed in a fixed cell and corrected for its strain", "program": "dft", "known_error": "In pure non-magnetic metals, plain r²SCAN missed 22 measured heats of solution by 0.13 eV on average and up to 0.5, 32 changes of volume by 0.6 Å³ and up to 3.8, with transition metals' the worst, and 18 bindings with a vacancy by 0.07 eV and up to 0.2, and all three heats at saturation were 0.3 to 0.7 eV too high; no compound was checked."}, "notes": ["One atom of Co took the place of one of Sn or Ba or O in a supercell of 50 atoms that repeats every 12.2 Å, and the atoms were relaxed in the fixed cell. Each of three unlike sites was calculated.", "The values leave out spin–orbit coupling."], "caution": "Some of these results are doubtful; see the notes after them.", "values": {"replaces": "Sn", "heat_of_solution_from_its_element_eV": 1.76, "chemical_potential_of_the_replaced_atom_for_that_heat_from_its_element_eV": -2.71, "heat_of_solution_at_saturation_eV": 1.76, "change_of_volume_Å3_per_solute_atom": -1.2, "solute_moment_μB": 1.8}, "structure": {"cell": {"a": 5.436}, "sites": [["Ba", "3c", 0, 0.5, 0.5], ["Sn", "1a", 0, 0, 0], ["O", "1b", 0.5, 0.5, 0.5]], "relaxed_in": "r²SCAN+rVV10", "starting_structure": "a measured one from the Crystallography Open Database"}, "ground_state": {"method": "r²SCAN+rVV10", "program": "dft", "energy_above_hull_meV_per_atom": 0, "magnetic_order": "none"}, "notes_on_the_results": {"notes": ["Its heat of solution on Sn is 1.76 eV, counted from ferromagnetic fcc Co (space group Fm-3m, lower in r²SCAN+rVV10 than its usual form). That is for the growth of the host that favours the solute most, with a chemical potential, counted from the element at 0 K, of −2.71 eV for Sn, in equilibrium with elemental Ba and solid BaO from the Materials Project. The heat would be 2.84 eV on Ba and 2.98 eV on O, in the growth that favours each. So those differences needn't be site preferences. The Co prefers the site of Sn to that of O by 1.56 eV where the host is grown poorest in Sn, the site of Ba to that of Sn by 0.86 eV where it is poorest in Ba, and the site of Sn to that of O by 0.87 eV where it is poorest in O. None of the compounds of Co that were calculated would form first in that growth, so the heat at saturation is the same. The higher the heat at saturation, the less dissolves. r²SCAN puts the magnetic metal Co too low in energy beside many of its compounds, so a heat that is counted from it may be some tenths of an eV too high, above all where the solute loses its moment.", "With the Co on Sn, relaxing moves the nearest atoms: 12 Ba by under 0.01 Å on average. The Co stays on the site, and as nearest neighbours has 12 Ba at 3.84 to 3.86 Å. By the cell's stress and the host's bulk modulus, each atom of Co would shrink the crystal by 1.2 Å³, or 4% of a mean atom's volume. The Co has a moment of 1.75 μB. A real solute's may fluctuate or be screened, which this calculation can't show, and its size and heat depend on it. The cell has a net moment of 0.92 μB, against the solute's.", "On Ba the Co would change the volume by −13.0 Å³, has a moment of 1.82 μB, and has 2 O at 1.87 Å. On O it would change the volume by +21.6 Å³, has next to no moment, and has 6 Ba at 2.53 to 3.09 Å.", "No site between the atoms was calculated. Each cell was relaxed again after the Co had been pushed 0.3 Å off its place, so that no symmetry could hold it. That lowered the cell's energy by 0.07 eV for the lone Co on O, and the results above are for that form. A lower form may still have been missed. Zero-point motion and the entropy of vibrations are left out.", "The remaining notes are on the crystal's structure and ground state.", "The ground state's bands, in r²SCAN+rVV10, touch or overlap only slightly, and that functional can close a real gap."]}, "run_times": {"this_property": ["Choice of a supercell: 3 s on 16 vCPUs (AMD EPYC).", "r²SCAN+rVV10 single point (5 atoms, 1,000 k-points): 81 s on 4 vCPUs (Intel Xeon 6975P-C).", "r²SCAN+rVV10 single point, 10 runs: from 21 s (5 atoms, 1,000 k-points) to 17 min (50 atoms, 100 k-points, spin-polarised) on 16 vCPUs (AMD EPYC), summing to 41 min.", "r²SCAN+rVV10 relaxation in a fixed cell, 16 runs (50 atoms, 18 k-points): from 35 s (3 steps) to 6.4 min (spin-polarised, 6 steps) on 16 vCPUs (AMD EPYC), summing to 41 min.", "Together these used 22 vCPU-hours.", "Its runs, timed or not, include those on the perfect crystal, but not any shared ones behind its elements' energies and its competing phases."]}}